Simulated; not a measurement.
{"formula": "CrMnFeGe", "space_group": "F-43m", "property": "relaxed structure and formation energy", "method": {"name": "r²SCAN", "program": "dft", "known_error": "On magnetic metals in our tests, it missed measured formation enthalpies by 0.08 eV per atom and volumes by 2% on average. Its competing phases and elements may have used any of our builds. Put on one zero, their energies agreed within 0.13 meV per atom in nine of ten, but about one magnetic run in fifty ended in another state."}, "notes": ["A learned potential took the relaxation's first steps, and DFT finished it. No distortion of lower symmetry was looked for, except any that an order of spins or orbitals brings, so the crystal may be unstable against one.", "The hull is built from a list of measured and predicted phases of these elements, in the same method. Most of those were relaxed by a learned potential and then loosely by DFT, which in a few left the potential's cell as it was.", "In our tests the cohesive energies of 22 transition metals missed by 0.4 eV per atom on average, and a compound carries its elements' errors in proportion.", "The states at the Fermi level are averaged over about 0.1 eV.", "Our list of phases has no other structure of this formula, so none was compared.", "r²SCAN puts the magnetic metals Cr, Fe and Co too low in energy beside many of their compounds, so one that has been made can seem unstable, most of all where that element is among its competing phases. In our tests, the formation energies of CoSb, Co₂P, Zr₂Co, HfCo₂, FeGe, FeSi and Cr₃Si lay about 0.1 to 0.2 eV per atom above measured ones, but those of Pt's alloys with Cr or Fe (CrPt₃, FePt, FePt₃ and Fe₃Pt) lay about as far below.", "r²SCAN can give a metal moments that are too large, or that the real one lacks, and can choose the wrong order."], "structure": {"cell": {"a": 5.868}, "sites": [["Cr", "4a", 0, 0, 0], ["Mn", "4c", 0.25, 0.25, 0.25], ["Fe", "4b", 0.5, 0.5, 0.5], ["Ge", "4d", 0.75, 0.75, 0.75]], "relaxed_in": "r²SCAN", "before_relaxation": {"source": "a calculated one from the Open Quantum Materials Database", "space_group": "F-43m", "cell": {"a": 5.795}, "sites": [["Cr", "4a", 0, 0, 0], ["Mn", "4c", 0.25, 0.25, 0.25], ["Fe", "4b", 0.5, 0.5, 0.5], ["Ge", "4d", 0.75, 0.75, 0.75]]}}, "values": {"formation_energy_eV_per_atom": -0.048, "energy_above_hull_meV_per_atom": 70, "cohesive_energy_eV_per_atom": 3.86, "band_gap_eV": 0.0, "states_at_fermi_level_per_eV_per_atom": 0.62, "unenhanced_sommerfeld_coefficient_mJ_per_K2_per_mol_of_atoms": 1.46, "density_g_per_cm3": 7.74, "volume_Å3_per_atom": 12.63, "magnetic_order": "ferrimagnetic", "kind_of_order_is_decided_in_this_method": true, "net_moment_μB_per_formula_unit": 1.03, "dimensions_of_bonding": 3, "is_polar": false, "nearest_neighbours_Å": {"Cr–Ge": 2.54, "Cr–Mn": 2.54, "Mn–Fe": 2.54}, "neighbours": {"Cr": "4 Mn at 2.54 Å, 4 Ge at 2.54 Å and 6 Fe at 2.93 Å", "Mn": "4 Cr at 2.54 Å, 4 Fe at 2.54 Å and 6 Ge at 2.93 Å", "Fe": "4 Mn at 2.54 Å, 4 Ge at 2.54 Å and 6 Cr at 2.93 Å", "Ge": "4 Cr at 2.54 Å, 4 Fe at 2.54 Å and 6 Mn at 2.93 Å"}, "lowest_mixture_of_other_formulas": [{"formula": "MnFeGe", "space_group": "Pnma", "share_of_atoms": 0.75, "formation_energy_eV_per_atom": -0.157, "structure_is_by_analogy": true}, {"formula": "Cr", "share_of_atoms": 0.25}], "energy_above_that_mixture_meV_per_atom": 70}, "notes_on_the_results": {"notes": ["The formation energy is relative to antiferromagnetic bcc Cr, antiferromagnetic δ-Mn (lower in r²SCAN than its usual form), ferromagnetic bcc Fe and diamond Ge."]}, "run_times": {"relaxation_and_ground_state": ["The learned potential PET-OMat, first guess at the structure, which DFT may not use (4 atoms): 7 s on 4 vCPUs (Intel Xeon).", "r²SCAN single point, 17 runs (spin-polarised): from 6 s (4 atoms, 6×6×6 k-mesh) to 29 s (8 atoms, 512 k-points, light settings) on 4 vCPUs (AMD EPYC), summing to 3.9 min.", "r²SCAN single point (8 atoms, 880 k-points, spin-polarised): 16 s on 16 vCPUs (AMD EPYC).", "r²SCAN relaxation, with its SCF unconverged (4 atoms, 9×9×9 k-mesh, spin-polarised): 74 s on 4 vCPUs (AMD EPYC).", "r²SCAN relaxation (4 atoms, 9×9×9 k-mesh, spin-polarised, 7 steps): 70 s on 16 vCPUs (AMD EPYC).", "r²SCAN relaxation, 3 runs (spin-polarised): from 7 s (8 atoms, 360 k-points, 4 steps) to 30 s (8 atoms, 392 k-points, 15 steps) on 16 vCPUs (AMD EPYC), summing to 48 s.", "r²SCAN single point with band energies, 2 runs (4 atoms, 16×16×16 k-mesh, spin-polarised): 18 s (bands at 5 k-points) and 21 s (bands at 145 k-points) on 4 vCPUs (AMD EPYC).", "Together these used 59 vCPU-minutes."]}}